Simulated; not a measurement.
{"formula": "La2Ga3Al2", "space_group": "Cmcm", "property": "orbital make-up of the electronic states", "method": {"name": "r²SCAN, with Löwdin's projections of the states", "program": "our DFT code", "known_error": "In our tests on 61 crystals, our DFT code and VASP agreed within 0.05 eV on a centre and 1 point on a share nine times in ten, but another choice of orbitals often changes a share by 10 to 60% of itself, and typically moves a centre by 0.1 eV, or by 0.3 for an early metal's d and 0.7 for a metal's p."}, "notes": ["Our DFT code projects the states on free atoms' orbitals, made orthogonal by Löwdin's method, and our own script averages over energy, so counts and shares are approximate.", "A shell's centre is the mean energy of the middle 80% of its filled states, over all its element's atoms, and its marks are the means around their 10% and 90% points. Its count includes its share of the bonds, so a formally empty shell has one too.", "Energies are from the Fermi level, and states are counted down to −12 eV, or −17 for La 5d, Ga 4s, Ga 4p and Al 3p. A shell may have gaps between its marks, so its centre is a mean and needn't be a level. Weight in a distant band can pull a mark far out, and the centre too.", "Densities of states are of both spins, and are converged to about 5%, except beside narrow peaks and in dips. Those at the Fermi level are averaged over about 0.1 eV, so beside a steep edge they take in its tail.", "The rest of the states lies in shells that aren't named, such as most elements' outer s, or in no orbital, as between the atoms. Most metals' empty p shells aren't projected on, so their neighbours' counts and shares take in part of that weight.", "The d shell of La is wide enough to take in part of the neighbours' states, so its weight in the filled states and at the Fermi level can be too high.", "The f shell of La is empty in the free atom, so its count is mixed in from other states, and its weight in the filled states and at the Fermi level depends much on the projection."], "values": {"filled_shells": {"La 5d": {"electrons_per_atom": 2.2, "centre_eV": -2.04, "lower_mark_eV": -6.6, "upper_mark_eV": -0.3}, "La 4f": {"electrons_per_atom": 0.1, "centre_eV": -1.58, "lower_mark_eV": -4.7, "upper_mark_eV": -0.2}, "Ga 4s": {"electrons_per_atom": 1.0, "centre_eV": -6.74, "lower_mark_eV": -8.6, "upper_mark_eV": -3.1}, "Ga 4p": {"electrons_per_atom": 2.2, "centre_eV": -2.59, "lower_mark_eV": -6.6, "upper_mark_eV": -0.7}, "Al 3p": {"electrons_per_atom": 1.9, "centre_eV": -3.21, "lower_mark_eV": -7.6, "upper_mark_eV": -0.7}}, "states_at_the_fermi_level_per_eV_per_atom": 0.4, "mean_states_per_eV_per_atom_in_ranges_from_the_fermi_level": {"−1.5 to 0 eV": 0.55, "−0.3 to 0 eV": 0.42, "0 to 0.3 eV": 0.43, "0 to 1.5 eV": 0.53}, "shares_at_the_fermi_level_percent": {"La 5d": 43, "Ga 4p": 23, "Al 3p": 18, "La 4f": 6, "Ga 4s": 4, "the rest": 7}, "states_at_the_fermi_level_per_eV_per_atom_of_its_element": {"La 5d": 0.6, "La 4f": 0.078, "Ga 4s": 0.036, "Ga 4p": 0.22, "Al 3p": 0.24}}, "structure": {"cell": {"a": 4.483, "b": 19.412, "c": 7.274}, "sites": [["La", "4c", 0, 0.0528, 0.25], ["La", "4c", 0, 0.8381, 0.25], ["Ga", "4c", 0, 0.2202, 0.25], ["Ga", "8f", 0, 0.4437, 0.0791], ["Al", "8f", 0, 0.3269, 0.5698]], "relaxed_in": "r²SCAN", "starting_structure": "a calculated one from the Alexandria database"}, "ground_state": {"method": "r²SCAN", "program": "our DFT code", "energy_above_hull_meV_per_atom": 91, "magnetic_order": "none"}, "notes_on_the_results": {"notes": ["Within 1.5 eV of the Fermi level the density of states, per eV and atom and averaged over about 0.1 eV, is highest (0.83) at +1.40 eV. Within 1.5 eV of the Fermi level it is lowest (0.38) at −0.10 eV."]}, "run_times": {"this_property": ["Our DFT code, r²SCAN single point with density of states (14 atoms, 320 k-points, 2,025-point k-mesh for the density of states): 56 s on 16 vCPUs (AMD EPYC)."]}}